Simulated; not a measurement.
{"formula": "PrPdIn", "space_group": "P-62m", "property": "relaxed structure and formation energy", "method": {"name": "r²SCAN", "program": "our DFT code", "known_error": "On compounds of trivalent lanthanides with 4f in the core in our tests, it missed measured volumes by 1.5% and five formation enthalpies by 0.1 eV per atom on average. Its competing phases and elements may have used one too. Put on one zero, their energies agreed within 0.13 meV per atom in nine of ten, but about one magnetic run in fifty ended in another state."}, "notes": ["A learned potential took the relaxation's first steps, and DFT finished it. No distortion of lower symmetry was looked for, except any that an order of spins or orbitals brings, so the crystal may be unstable against one.", "The hull is built from a list of measured and predicted phases of these elements, in the same method. Most of those were relaxed by a learned potential and then loosely by DFT, which in a few left the potential's cell as it was.", "The states at the Fermi level are averaged over about 0.1 eV.", "A label such as Pd1 counts that element's sites, in the structure's order.", "Pr is calculated as trivalent, with its 4f electrons held in the core, so their moment and levels are left out. Its PAW file is pslibrary's, regenerated with an added f projector that was set by agreement with VASP.", "Holding 4f in the core leaves false steps in formation energy from one lanthanide to the next. The energy above the hull mostly cancels these steps. A frozen 4f shell overstates the lanthanides' contraction. In our r²SCAN tests against measured cells, insulators' volumes were typically 2% too large with Pr or Nd and 1 to 2% too small with Dy to Tm, against 0.5% too large with Y, La or Lu."], "caution": "Some of these results are doubtful; see the notes after them.", "structure": {"cell": {"a": 7.754, "c": 4.077}, "sites": [["Pr", "3f", 0.4136, 0, 0], ["Pd", "1a", 0, 0, 0], ["Pd", "2d", "1/3", "2/3", 0.5], ["In", "3g", 0.7516, 0, 0.5]], "relaxed_in": "r²SCAN", "before_relaxation": {"source": "a calculated one from the Materials Project", "space_group": "P-62m", "cell": {"a": 7.826, "c": 4.001}, "sites": [["Pr", "3f", 0.4132, 0, 0], ["Pd", "1a", 0, 0, 0], ["Pd", "2d", "1/3", "2/3", 0.5], ["In", "3g", 0.7486, 0, 0.5]]}}, "values": {"formation_energy_eV_per_atom": -0.86, "energy_above_hull_meV_per_atom": 0, "band_gap_eV": 0.0, "states_at_fermi_level_per_eV_per_atom": 0.9, "unenhanced_sommerfeld_coefficient_mJ_per_K2_per_mol_of_atoms": 2.11, "density_g_per_cm3": 8.5, "volume_Å3_per_atom": 23.58, "magnetic_order_without_4f_moments": "none", "dimensions_of_bonding": 3, "is_polar": false, "nearest_neighbours_Å": {"Pd–In": 2.8, "Pr–Pd": 3.1}, "neighbours": {"Pr": "5 Pd (4 at 3.10 and 1 at 3.21 Å) and 6 In (2 at 3.32 and 4 at 3.46 Å)", "Pd1": "6 In at 2.80 Å and 3 Pr at 3.21 Å", "Pd2": "3 In at 2.97 Å and 6 Pr at 3.10 Å", "In": "4 Pd (2 at 2.80 and 2 at 2.97 Å), 6 Pr (2 at 3.32 and 4 at 3.46 Å) and 2 In at 3.34 Å"}, "lowest_mixture_of_other_formulas": [{"formula": "Pr2Pd2In", "space_group": "P4/mbm", "share_of_atoms": 0.556, "formation_energy_eV_per_atom": -0.853, "structure_is_from": "the Materials Project"}, {"formula": "PrPdIn2", "space_group": "Cmcm", "share_of_atoms": 0.444, "formation_energy_eV_per_atom": -0.759, "structure_is_by_analogy": true}], "energy_above_that_mixture_meV_per_atom": -48}, "notes_on_the_results": {"notes": ["The formation energy is relative to double hcp Pr, fcc Pd (ferromagnetic in r²SCAN, unlike the real metal; the moments lower it by about 10 meV per atom) and tetragonal In.", "The PrPdIn₂ in the mixture lies 7 meV per atom below a measured form, which is in space group I4mm (COD 4002631).", "Learned potentials relaxed some other structures of this formula and put them higher, and DFT didn't calculate them, so one may still be lower. The nearest is in space group Pnma, and is estimated to lie about 30 meV per atom higher.", "The relaxed crystal is itself among the listed phases, one from the Materials Project, and the Materials Project or the COD lists a sample in its space group.", "No lower state came from starting with parallel or opposed spins."]}, "run_times": {"relaxation_and_ground_state": ["The learned potential PET-OMat, first guess at the structure, which DFT may not use (9 atoms): 9 s on 4 vCPUs (AMD EPYC).", "Our DFT code, r²SCAN single point, 13 runs (9 atoms): from 11 s (225 k-points, light settings) to 38 s (225 k-points, spin-polarised, light settings) on 4 vCPUs (AMD EPYC), summing to 4.5 min.", "Our DFT code, r²SCAN single point, 6 runs (18 atoms, spin-polarised, light settings): from 13 s (5×5×5 k-mesh) to 38 s (162 k-points) on 16 vCPUs (AMD EPYC), summing to 2.3 min.", "Our DFT code, r²SCAN relaxation (9 atoms, 250 k-points, 5 steps): 36 s on 4 vCPUs (AMD EPYC).", "Our DFT code, r²SCAN single point with band energies (9 atoms, 250 k-points, bands at 120 k-points): 15 s on 16 vCPUs (AMD EPYC).", "Together these used 61 vCPU-minutes."]}}